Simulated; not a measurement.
{"formula": "In3Te", "space_group": "P4/mmm", "property": "electric field gradients and quadrupole couplings", "method": {"name": "r²SCAN+rVV10", "program": "dft", "known_error": "In our tests on 74 crystals, 83 quadrupole couplings of various elements lay typically 10% from the measured ones, and within 25% four times in five, though small ones can be far off."}, "notes": ["The gradients are for atoms at rest. Vzz is the tensor's principal value of largest size. A coupling is the size of eQVzz/h, for the isotope's tabulated quadrupole moment Q (Stone, IAEA, INDC(NDS)-0833, 2021). A site's number counts its element's sites in the structure's order.", "Spin–orbit coupling is left out, which can move the gradients at and beside In and Te. In our tests it moved some heavy elements' by next to nothing, and Bi's in Bi₂Se₃ by over half."], "caution": "Some of these results are doubtful; see the notes after them.", "structure": {"cell": {"a": 3.963, "c": 7.123}, "sites": [["In", "1a", 0, 0, 0], ["In", "2h", 0.5, 0.5, 0.2549], ["Te", "1b", 0, 0, 0.5]], "relaxed_in": "r²SCAN+rVV10", "starting_structure": "a calculated one from the Alexandria database"}, "values": {"sites": {"In1": {"Vzz_1e21_V_per_m2": 7.53, "asymmetry": 0.0, "Vzz_axis": "along c (towards a neighbouring Te)", "isotope": "115In", "quadrupole_coupling_size_MHz": 141, "highest_NQR_line_MHz": 23.4}, "In2": {"Vzz_1e21_V_per_m2": -0.01}, "Te": {"Vzz_1e21_V_per_m2": 8.13, "asymmetry": 0.0}}}, "ground_state": {"method": "r²SCAN+rVV10", "program": "dft", "energy_above_hull_meV_per_atom": 127, "magnetic_order": "none"}, "notes_on_the_results": {"notes": ["At In2, a coarser mesh of k-points changes the gradient by 150%.", "By Löwdin's projections, In1's p orbital along the axis of Vzz holds 0.47 electrons, and the two across it 0.56 each on average; In2's p orbital along the axis of Vzz holds 0.50 electrons, and the two across it 0.49 each on average. These counts move charge from anions to cations, so they compare only between sites with like neighbours, and to about 0.03 electron. In our tests an imbalance of under 0.2 electron followed the gradient poorly.", "At Te, a coarser mesh of k-points may change the gradient by up to a quarter, or by 0.04 × 10²¹ V/m² where it is small.", "At In2 the asymmetry comes out as 0.00, with Vzz along c (towards a neighbouring In), and 115In's coupling and highest NQR line as 0.254 and 0.042 MHz. Only Vzz is given as a value, and it shows only that the gradient is near zero, since in a metal so small a one may be mostly the k-mesh's noise."]}, "run_times": {"this_property": ["r²SCAN+rVV10 single point with electric field gradients, 2 runs (4 atoms): 11 s (3,584 k-points) and 19 s (8,624 k-points) on 16 vCPUs (AMD EPYC).", "r²SCAN+rVV10 single point (4 atoms, 1,960 k-points): 25 s on 4 vCPUs (AMD EPYC).", "Together these used 9.7 vCPU-minutes."]}}